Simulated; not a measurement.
{"formula": "RbAgSe", "space_group": "P6_3/mmc", "property": "effective masses", "method": {"name": "r²SCAN+rVV10 without spin–orbit coupling or phonons, as the bare bands' conductivity masses, averaged over each edge's carriers at 300 K", "program": "The DFT code and BoltzTraP2 26.3.1"}, "notes": ["A carrier's mass is the harmonic mean over directions.", "The distance to the next band is the least at one k-point, among the states within 0.1 eV of the edge.", "Spin–orbit coupling splits a degenerate valence top, and can make the holes' density-of-states mass lighter.", "The remaining notes are on the crystal's structure and ground state.", "r²SCAN+rVV10 puts Cu's and Ag's filled d levels too high, so such a compound's gap is typically 0.6 to 1.1 eV too narrow, and can close."], "caution": "Some of these results are doubtful; see the notes after them.", "structure": {"cell": {"a": 4.543, "c": 9.674}, "sites": [["Rb", "2a", 0, 0, 0], ["Ag", "2c", "1/3", "2/3", 0.25], ["Se", "2d", "1/3", "2/3", 0.75]], "relaxed_in": "r²SCAN+rVV10", "starting_structure": "a calculated one from the Open Quantum Materials Database"}, "values": {"electron_mass_mₑ": 0.11, "electron_masses_by_direction_mₑ": {"in the ab plane": 0.08, "along c": 0.39}, "electron_density_of_states_mass_mₑ": 0.13, "effective_density_of_conduction_states_at_300_K_per_cm3": 1.1e+18, "conduction_bottom_at": "Γ", "distance_to_the_next_conduction_band_eV": 0.95, "hole_mass_mₑ": 0.43, "hole_masses_by_direction_mₑ": {"in the ab plane": 0.29, "along c": 5.8}, "hole_density_of_states_mass_mₑ": 1.1, "effective_density_of_valence_states_at_300_K_per_cm3": 3.1e+19, "valence_top_at": "Γ", "distance_to_the_next_valence_band_eV": 0.0}, "ground_state": {"method": "r²SCAN+rVV10", "program": "dft", "energy_above_hull_meV_per_atom": 0, "magnetic_order": "none"}, "notes_on_the_results": {"notes": ["Two bands meet at the valence top, to within 5 meV.", "The gap of these bands, 0.58 eV, is well under HSE06's with spin–orbit coupling, 1.10, so a light band's mass is probably too light.", "The remaining notes are on the crystal's structure and ground state.", "Only estimates put some other structures of this formula higher, so one may still be lower. They rest on stored DFT results in the DFT code's r²SCAN, shifted by a fit to the scale of the DFT code's r²SCAN+rVV10. Only the shift depends on structures that a learned potential relaxed."], "on_the_method": {"known_error": "These bands' gap is far from HSE06's, which our tests don't cover, and a light band's mass can then be off by a factor of two or more."}}, "run_times": {"this_property": ["r²SCAN+rVV10 single point with band energies, 4 runs (6 atoms, 196 k-points): from 6 s (bands at 36 k-points) to 9 s (bands at 54 k-points) on 4 vCPUs (AMD EPYC), summing to 28 s.", "r²SCAN+rVV10 single point with band energies, 2 runs (6 atoms, 196 k-points, bands at 320 k-points): 6 to 8 s each on 16 vCPUs (AMD EPYC).", "BoltzTraP2, band interpolation and Boltzmann transport (6 atoms, 5 bands, 221 irreducible k-points): 19 s on 4 vCPUs (Intel Xeon).", "Together these used 6.9 vCPU-minutes."]}}